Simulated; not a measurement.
{"material": "Hf₂Au on ZnSe(110)", "family": "metallic compounds on III–V and II–VI semiconductors", "design": {"semiconductor": "ZnSe", "face": "(110)", "contact": "Hf2Au"}, "name": "Hf₂Au on ZnSe(110)", "semiconductor": "ZnSe", "semiconductor_face": "(110)", "contact": "Hf2Au", "contact_structure": "relaxed from COD 1510176", "contact_space_group": "I4/mmm", "spin": "none, so any magnetic order is left out", "terminating_element": null, "segregated_element": null, "method": "Periodic cells of alternating semiconductor and contact, each with two interfaces and its own orientation of the contact, which takes the strain. The learned potential PET-MAD chose each cell's endings and arrangement. Our DFT code then relaxed all but the semiconductor's middle in r²SCAN (PAW, 480 eV). A barrier joins r²SCAN's Fermi level to the bulk's HSE06 band edges through the electrostatic potential in that middle, with spin–orbit coupling in the valence edge. It and the interface energy are means of the cell's two interfaces. The interface energy is against the bulk semiconductor and the strained contact, whose strain energy is the learned potential's, at the chemical potentials given, which are in the middle of any range that is left free, and against the pure element for any added atoms. That with no reservoir has each cell at the potentials that favour it least, of those that the two crystals allow. A relaxation has settled once its forces are under 0.12 eV/Å and the next step promises under 0.03 eV, or once they are under 0.35 eV/Å and two steps have gained under 0.03 eV.", "check_against_measurements": {"summary": "This method failed its comparison with measurements on such contacts. Against 47 published barriers of cleanly laid contacts on III–V crystals, nearly all pure metals and two on an antimony-covered face, it was 0.30 eV off (root mean square), and 0.19 eV too low on average. The difference between two contacts on one crystal was 0.22 eV off, which is worse than the 0.17 eV of predicting none, though the difference between two semiconductors under one metal did beat that. These compounds, the ordered alloys and interface energies are unchecked. So these values are this method's, and aren't known to be a real contact's.", "properties": {}}, "notes": ["every interface is clean and at 0 K; the search lets the outer 3 to 4 Å of each crystal mix, which for a reactive metal can take up most or all of the contact, as that may be only 11 Å thick", "the search is short and can miss the lowest arrangement, and the barriers have no image lowering or band bending", "the k-mesh is shifted to leave out the zone's centre, so states at a band's very edge aren't sampled; a negative barrier means that the Fermi level lies in the band, and its size is rough", "VASP supplied the band edges' small steps from the k-mesh to the true extrema, and the spin–orbit shift", "the comparison with measurements above has no II–VI crystal; in a separate one, electron barriers on ZnS, ZnTe and CdTe were nearly 0.4 eV too low"], "caution": "Some of these results are doubtful; see the notes after them.", "electron_barrier_eV": 0.4, "hole_barrier_eV": 1.89, "hse06_band_gap_eV": 2.29, "interface_energy_J_per_m2": 0.47, "interface_energy_with_no_reservoir_J_per_m2": 1.28, "values_are": "means over the cells", "cells_without_a_result": 0, "barrier_standard_error_eV": 0.15, "barrier_standard_error_is": "from these cells' scatter", "chemical_potentials_against_the_elements_eV": {"Zn": -0.85, "Se": -0.85, "Hf": -0.35, "Au": -0.69}, "cells": [{"contact_face": "(001)", "contact_strains_percent": [1.4, -4.5], "area_angstrom2": 90.8, "formula": "Au18Hf53Se53Zn47", "electron_barrier_eV": 0.08, "hole_barrier_eV": 2.21, "interface_energy_J_per_m2": 0.47, "rough_electron_barriers_at_the_semiconductors_upper_and_lower_faces_from_the_field_in_its_middle_eV": [-0.29, 0.45], "depth_of_the_deepest_atom_whose_bonding_differs_from_the_bulks_angstrom": 4.4, "k_mesh": [4, 2, 1], "largest_force_eV_per_angstrom": 0.054, "relaxation_settled": true, "thickest_mixed_layer_angstrom": 0.7, "contact_atoms": 71, "contact_atoms_over_3.6_angstrom_from_the_semiconductors": 47, "structure_from_the_learned_potential": {"lattice_angstrom": [[4.007, 5.667, 0.0], [-12.022, 5.667, 0.0], [-3.709, 3.855, 41.277]], "species": ["Hf", "Hf", "Hf", "Hf", "Hf", "Hf", "Hf", "Hf", "Hf", "Hf", "Hf", "Hf", "Hf", "Hf", "Hf", "Hf", "Hf", "Hf", "Se", "Se", "Se", "Se", "Se", "Zn", "Zn", "Se", "Se", "Zn", "Se", "Se", "Zn", "Zn", "Zn", "Zn", "Zn", "Zn", "Se", "Zn", "Se", "Se", "Se", "Se", "Se", "Se", "Se", "Zn", "Zn", "Zn", "Zn", "Se", "Se", "Se", "Se", "Zn", "Zn", "Zn", "Zn", "Se", "Se", "Se", "Se", "Zn", "Zn", "Zn", "Zn", "Se", "Se", "Se", "Se", "Zn", "Zn", "Zn", "Zn", "Se", "Se", "Se", "Se", "Zn", "Zn", "Zn", "Zn", "Se", "Se", "Se", "Se", "Zn", "Zn", "Zn", "Zn", "Se", "Se", "Se", "Se", "Zn", "Zn", "Zn", "Zn", "Zn", "Se", "Se", "Se", "Se", "Zn", "Zn", "Zn", "Zn", "Zn", "Zn", "Zn", "Se", "Se", "Se", "Se", "Se", "Se", "Se", "Se", "Hf", "Hf", "Hf", "Hf", "Hf", "Hf", "Hf", "Hf", "Zn", "Hf", "Hf", "Hf", "Hf", "Hf", "Hf", "Hf", "Hf", "Hf", "Au", "Au", "Au", "Au", "Au", "Au", "Au", "Au", "Au", "Hf", "Hf", "Hf", "Hf", "Hf", "Hf", "Hf", "Hf", "Hf", "Hf", "Hf", "Hf", "Hf", "Hf", "Hf", "Hf", "Hf", "Hf", "Au", "Au", "Au", "Au", "Au", "Au", "Au", "Au", "Au"], "cartesian_positions_angstrom": [[-5.676, 5.025, -16.297], [-8.786, 5.692, -16.307], [-2.138, 7.501, -16.275], [-8.389, 8.794, -16.278], [-5.3, 8.129, -16.247], [0.577, 3.778, -16.199], [1.086, 6.93, -16.153], [0.164, 0.686, -16.115], [-2.515, 4.386, -16.105], [-6.556, 10.064, -14.252], [-4.432, 3.086, -14.218], [-3.52, 9.385, -14.217], [-3.96, 6.347, -14.148], [-0.679, 5.756, -14.121], [2.399, 5.033, -14.101], [-7.069, 6.859, -14.09], [-1.148, 2.495, -14.021], [-10.089, 7.578, -13.952], [-2.596, 4.407, -12.854], [-5.702, 4.908, -12.53], [-8.906, 5.441, -12.446], [-8.099, 8.926, -12.447], [0.569, 4.059, -12.331], [-2.327, 7.729, -12.235], [-5.029, 8.072, -12.112], [-1.995, 1.451, -10.264], [-10.111, 7.306, -10.002], [0.233, 5.492, -10.063], [-1.89, 6.93, -9.983], [-5.993, 7.211, -9.962], [-8.166, 5.926, -9.946], [-4.033, 5.876, -9.644], [-0.006, 0.344, -9.592], [-1.988, 2.709, -8.127], [-2.014, 8.475, -8.027], [-10.065, 8.525, -7.953], [-7.975, 4.305, -8.104], [-5.977, 8.59, -7.942], [-0.046, 4.235, -8.014], [-3.994, 4.166, -8.002], [-8.031, 9.909, -7.99], [-6.011, 7.084, -6.011], [-2.004, 7.084, -6.011], [-10.018, 7.084, -6.011], [-2.004, 1.417, -6.011], [-8.014, 5.667, -6.011], [-4.007, 5.667, -6.011], [-8.014, 11.334, -6.011], [0.0, 5.667, -6.011], [-8.014, 4.25, -4.007], [-4.007, 4.25, -4.007], [-8.014, 9.918, -4.007], [0.0, 4.25, -4.007], [-6.011, 8.501, -4.007], [-2.004, 8.501, -4.007], [-10.018, 8.501, -4.007], [-2.004, 2.834, -4.007], [-6.011, 7.084, -2.004], [-2.004, 7.084, -2.004], [-10.018, 7.084, -2.004], [-2.004, 1.417, -2.004], [-8.014, 5.667, -2.004], [-4.007, 5.667, -2.004], [0.0, 0.0, -2.004], [0.0, 5.667, -2.004], [-8.014, 4.25, 0.0], [-4.007, 4.25, 0.0], [-8.014, 9.918, 0.0], [0.0, 4.25, 0.0], [-6.011, 8.501, 0.0], [-2.004, 8.501, 0.0], [-10.018, 8.501, 0.0], [-2.004, 2.834, 0.0], [-6.011, 7.084, 2.004], [-2.004, 7.084, 2.004], [-10.018, 7.084, 2.004], [-2.004, 1.417, 2.004], [-8.014, 5.667, 2.004], [-4.007, 5.667, 2.004], [-8.014, 11.334, 2.004], [0.0, 5.667, 2.004], [-8.014, 4.25, 4.007], [-4.007, 4.25, 4.007], [-8.014, 9.918, 4.007], [0.0, 4.25, 4.007], [-6.011, 8.501, 4.007], [-2.004, 8.501, 4.007], [2.004, 2.834, 4.007], [-2.004, 2.834, 4.007], [-6.011, 7.084, 6.011], [-2.004, 7.084, 6.011], [-10.018, 7.084, 6.011], [-2.004, 1.417, 6.011], [-8.014, 5.667, 6.011], [-4.007, 5.667, 6.011], [-8.014, 11.334, 6.011], [0.0, 5.667, 6.011], [-6.011, 3.126, 7.621], [-3.94, 4.215, 7.971], [-8.099, 4.195, 7.965], [0.061, 4.282, 8.048], [-7.984, 9.989, 8.079], [-1.89, 2.799, 7.957], [-9.97, 8.518, 8.035], [-6.086, 8.393, 8.086], [-11.884, 6.034, 9.817], [-8.108, 5.667, 9.862], [-4.442, 5.352, 10.026], [-0.745, 4.25, 10.355], [-6.155, 7.011, 10.217], [-9.852, 7.29, 10.321], [-1.632, 1.963, 10.356], [-2.372, 5.938, 11.114], [-5.048, 3.395, 11.501], [-4.36, 9.54, 11.604], [-7.727, 10.096, 11.842], [0.967, 4.973, 11.99], [-6.245, 8.128, 13.0], [-0.995, 0.882, 13.008], [-9.604, 8.698, 13.063], [-9.738, 5.721, 13.099], [-0.179, 7.068, 13.18], [-3.101, 7.654, 13.209], [-6.553, 5.057, 13.232], [-3.417, 4.551, 13.278], [-0.577, 3.784, 13.673], [-7.675, 10.092, 15.016], [-8.032, 6.992, 15.123], [1.335, 5.102, 15.153], [-4.896, 6.418, 15.216], [-2.286, 2.512, 15.221], [0.852, 1.832, 15.218], [-4.527, 9.523, 15.259], [-5.339, 3.258, 15.376], [-1.796, 5.816, 15.396], [-0.915, 0.616, 17.168], [-9.372, 8.883, 17.096], [-9.854, 5.691, 17.11], [0.026, 6.962, 17.26], [-0.418, 3.808, 17.098], [-3.2, 7.694, 17.207], [-3.561, 4.483, 17.207], [-6.323, 8.284, 17.13], [-6.741, 5.159, 17.127], [-7.598, 10.128, 19.107], [-8.064, 6.988, 19.082], [-4.495, 9.53, 19.111], [1.312, 5.069, 19.116], [0.875, 1.94, 19.089], [-1.807, 5.738, 19.128], [-2.223, 2.591, 19.09], [-4.944, 6.376, 19.1], [-5.379, 3.233, 19.107], [-0.909, 0.692, 21.176], [-9.382, 8.846, 21.186], [-9.807, 5.732, 21.196], [-0.022, 7.01, 21.169], [-0.486, 3.826, 21.174], [-3.141, 7.643, 21.186], [-3.605, 4.476, 21.181], [-6.261, 8.243, 21.188], [-6.717, 5.109, 21.194], [-2.289, 2.604, 23.151], [1.291, 5.107, 23.04], [0.835, 1.928, 23.139], [-5.352, 3.253, 23.162], [-1.84, 5.748, 23.078], [-4.461, 9.493, 23.171], [-4.917, 6.386, 23.121], [-7.585, 10.097, 23.083], [-7.99, 6.98, 23.194]]}, "structure_relaxed_in_r2scan": {"lattice_angstrom": [[4.007, 5.667, 0.0], [-12.022, 5.667, 0.0], [-3.693, 3.895, 41.305]], "species": ["Hf", "Hf", "Hf", "Hf", "Hf", "Hf", "Hf", "Hf", "Hf", "Hf", "Hf", "Hf", "Hf", "Hf", "Hf", "Hf", "Hf", "Hf", "Se", "Se", "Se", "Se", "Se", "Zn", "Zn", "Se", "Se", "Zn", "Se", "Se", "Zn", "Zn", "Zn", "Zn", "Zn", "Zn", "Se", "Zn", "Se", "Se", "Se", "Se", "Se", "Se", "Se", "Zn", "Zn", "Zn", "Zn", "Se", "Se", "Se", "Se", "Zn", "Zn", "Zn", "Zn", "Se", "Se", "Se", "Se", "Zn", "Zn", "Zn", "Zn", "Se", "Se", "Se", "Se", "Zn", "Zn", "Zn", "Zn", "Se", "Se", "Se", "Se", "Zn", "Zn", "Zn", "Zn", "Se", "Se", "Se", "Se", "Zn", "Zn", "Zn", "Zn", "Se", "Se", "Se", "Se", "Zn", "Zn", "Zn", "Zn", "Zn", "Se", "Se", "Se", "Se", "Zn", "Zn", "Zn", "Zn", "Zn", "Zn", "Zn", "Se", "Se", "Se", "Se", "Se", "Se", "Se", "Se", "Hf", "Hf", "Hf", "Hf", "Hf", "Hf", "Hf", "Hf", "Zn", "Hf", "Hf", "Hf", "Hf", "Hf", "Hf", "Hf", "Hf", "Hf", "Au", "Au", "Au", "Au", "Au", "Au", "Au", "Au", "Au", "Hf", "Hf", "Hf", "Hf", "Hf", "Hf", "Hf", "Hf", "Hf", "Hf", "Hf", "Hf", "Hf", "Hf", "Hf", "Hf", "Hf", "Hf", "Au", "Au", "Au", "Au", "Au", "Au", "Au", "Au", "Au"], "cartesian_positions_angstrom": [[-5.666, 4.99, -16.299], [-8.793, 5.678, -16.281], [-2.121, 7.478, -16.264], [-8.389, 8.765, -16.235], [-5.276, 8.1, -16.272], [0.559, 3.744, -16.149], [1.088, 6.918, -16.144], [0.129, 0.644, -16.14], [-2.521, 4.365, -16.138], [-6.528, 10.023, -14.252], [-4.414, 3.073, -14.168], [-3.497, 9.348, -14.203], [-3.967, 6.329, -14.132], [-0.686, 5.748, -14.098], [2.393, 5.044, -14.045], [-7.023, 6.8, -14.098], [-1.162, 2.467, -13.976], [-10.126, 7.493, -14.006], [-2.583, 4.405, -12.807], [-5.701, 4.856, -12.457], [-8.913, 5.365, -12.383], [-8.156, 8.845, -12.531], [0.588, 4.082, -12.258], [-2.265, 7.697, -12.232], [-4.993, 8.066, -12.142], [-2.004, 1.453, -10.262], [-10.111, 7.304, -9.982], [0.226, 5.467, -10.11], [-1.903, 6.898, -9.955], [-6.011, 7.232, -9.987], [-8.168, 5.906, -9.974], [-4.064, 5.88, -9.643], [-0.02, 0.363, -9.565], [-1.994, 2.714, -8.158], [-2.02, 8.464, -8.062], [-10.072, 8.535, -7.962], [-7.968, 4.31, -8.084], [-5.969, 8.593, -7.974], [-0.05, 4.241, -8.0], [-4.006, 4.165, -7.984], [-8.029, 9.907, -7.97], [-6.011, 7.084, -6.011], [-2.004, 7.084, -6.011], [-10.018, 7.084, -6.011], [-2.004, 1.417, -6.011], [-8.014, 5.667, -6.011], [-4.007, 5.667, -6.011], [-8.014, 11.334, -6.011], [0.0, 5.667, -6.011], [-8.014, 4.25, -4.007], [-4.007, 4.25, -4.007], [-8.014, 9.918, -4.007], [0.0, 4.25, -4.007], [-6.011, 8.501, -4.007], [-2.004, 8.501, -4.007], [-10.018, 8.501, -4.007], [-2.004, 2.834, -4.007], [-6.011, 7.084, -2.004], [-2.004, 7.084, -2.004], [-10.018, 7.084, -2.004], [-2.004, 1.417, -2.004], [-8.014, 5.667, -2.004], [-4.007, 5.667, -2.004], [0.0, 0.0, -2.004], [0.0, 5.667, -2.004], [-8.014, 4.25, 0.0], [-4.007, 4.25, 0.0], [-8.014, 9.918, 0.0], [0.0, 4.25, 0.0], [-6.011, 8.501, 0.0], [-2.004, 8.501, 0.0], [-10.018, 8.501, 0.0], [-2.004, 2.834, 0.0], [-6.011, 7.084, 2.004], [-2.004, 7.084, 2.004], [-10.018, 7.084, 2.004], [-2.004, 1.417, 2.004], [-8.014, 5.667, 2.004], [-4.007, 5.667, 2.004], [-8.014, 11.334, 2.004], [0.0, 5.667, 2.004], [-8.014, 4.25, 4.007], [-4.007, 4.25, 4.007], [-8.014, 9.918, 4.007], [0.0, 4.25, 4.007], [-6.011, 8.501, 4.007], [-2.004, 8.501, 4.007], [2.004, 2.834, 4.007], [-2.004, 2.834, 4.007], [-6.011, 7.084, 6.011], [-2.004, 7.084, 6.011], [-10.018, 7.084, 6.011], [-2.004, 1.417, 6.011], [-8.014, 5.667, 6.011], [-4.007, 5.667, 6.011], [-8.014, 11.334, 6.011], [0.0, 5.667, 6.011], [-6.015, 3.126, 7.655], [-3.949, 4.219, 7.956], [-8.098, 4.205, 7.98], [0.044, 4.323, 8.049], [-7.987, 9.985, 8.038], [-1.876, 2.809, 7.97], [-9.996, 8.54, 8.067], [-6.097, 8.393, 8.123], [-11.893, 6.024, 9.822], [-8.124, 5.695, 9.913], [-4.486, 5.33, 10.07], [-0.812, 4.206, 10.448], [-6.154, 7.039, 10.224], [-9.879, 7.311, 10.249], [-1.684, 1.933, 10.292], [-2.402, 5.963, 11.039], [-5.044, 3.37, 11.515], [-4.35, 9.591, 11.669], [-7.713, 10.163, 11.82], [0.973, 4.967, 11.926], [-6.261, 8.142, 13.025], [-0.946, 0.968, 13.047], [-9.582, 8.757, 13.126], [-9.762, 5.801, 13.146], [-0.153, 7.016, 13.205], [-3.072, 7.615, 13.235], [-6.527, 5.092, 13.259], [-3.364, 4.529, 13.299], [-0.549, 3.831, 13.699], [-7.665, 10.154, 15.113], [-8.02, 7.039, 15.191], [1.371, 5.14, 15.246], [-4.884, 6.43, 15.264], [-2.274, 2.523, 15.307], [0.85, 1.899, 15.265], [-4.524, 9.546, 15.274], [-5.33, 3.268, 15.399], [-1.75, 5.805, 15.425], [-0.881, 0.629, 17.303], [-9.331, 8.899, 17.177], [-9.843, 5.717, 17.123], [0.023, 6.998, 17.36], [-0.399, 3.832, 17.142], [-3.214, 7.705, 17.224], [-3.598, 4.555, 17.242], [-6.302, 8.317, 17.182], [-6.747, 5.181, 17.136], [-7.574, 10.148, 19.138], [-8.04, 6.999, 19.114], [-4.476, 9.55, 19.139], [1.307, 5.082, 19.15], [0.902, 1.961, 19.122], [-1.816, 5.755, 19.167], [-2.206, 2.623, 19.108], [-4.937, 6.395, 19.144], [-5.375, 3.258, 19.127], [-0.897, 0.719, 21.206], [-9.368, 8.879, 21.238], [-9.796, 5.753, 21.241], [-0.003, 7.031, 21.204], [-0.485, 3.846, 21.239], [-3.126, 7.661, 21.234], [-3.599, 4.479, 21.248], [-6.248, 8.27, 21.248], [-6.704, 5.125, 21.254], [-2.29, 2.61, 23.258], [1.3, 5.148, 23.076], [0.843, 1.957, 23.192], [-5.348, 3.242, 23.232], [-1.832, 5.778, 23.11], [-4.432, 9.498, 23.23], [-4.904, 6.409, 23.141], [-7.561, 10.117, 23.131], [-7.966, 6.998, 23.243]]}}, {"contact_face": "(001)", "contact_strains_percent": [1.4, -4.5], "area_angstrom2": 90.8, "formula": "Au18Hf54Se62Zn58", "electron_barrier_eV": 0.34, "hole_barrier_eV": 1.95, "interface_energy_J_per_m2": 0.49, "rough_electron_barriers_at_the_semiconductors_upper_and_lower_faces_from_the_field_in_its_middle_eV": [0.41, 0.27], "k_mesh": [4, 4, 1], "largest_force_eV_per_angstrom": 0.052, "relaxation_settled": true, "thickest_mixed_layer_angstrom": 0.0, "contact_atoms": 72, "contact_atoms_over_3.6_angstrom_from_the_semiconductors": 51, "structure_from_the_learned_potential": {"lattice_angstrom": [[8.015, 5.667, 0.0], [-8.015, 5.667, 0.0], [4.845, -1.875, 46.45]], "species": ["Hf", "Hf", "Hf", "Hf", "Hf", "Hf", "Hf", "Hf", "Hf", "Hf", "Hf", "Hf", "Hf", "Hf", "Hf", "Hf", "Hf", "Hf", "Se", "Se", "Se", "Se", "Se", "Zn", "Zn", "Zn", "Se", "Zn", "Zn", "Se", "Zn", "Se", "Se", "Zn", "Se", "Se", "Zn", "Se", "Se", "Zn", "Zn", "Zn", "Zn", "Zn", "Zn", "Zn", "Se", "Se", "Se", "Se", "Se", "Se", "Se", "Se", "Zn", "Zn", "Zn", "Zn", "Se", "Se", "Se", "Se", "Zn", "Zn", "Zn", "Zn", "Se", "Se", "Se", "Se", "Zn", "Zn", "Zn", "Zn", "Se", "Se", "Se", "Se", "Zn", "Zn", "Zn", "Zn", "Se", "Se", "Se", "Se", "Zn", "Zn", "Zn", "Zn", "Se", "Se", "Se", "Se", "Zn", "Zn", "Zn", "Zn", "Se", "Se", "Se", "Se", "Zn", "Zn", "Zn", "Zn", "Se", "Se", "Se", "Se", "Zn", "Zn", "Zn", "Zn", "Zn", "Zn", "Se", "Zn", "Se", "Zn", "Se", "Se", "Se", "Zn", "Se", "Zn", "Se", "Zn", "Zn", "Se", "Zn", "Zn", "Zn", "Se", "Se", "Se", "Se", "Se", "Hf", "Hf", "Hf", "Hf", "Hf", "Hf", "Hf", "Hf", "Hf", "Hf", "Hf", "Hf", "Hf", "Hf", "Hf", "Hf", "Hf", "Hf", "Au", "Au", "Au", "Au", "Au", "Au", "Au", "Au", "Au", "Hf", "Hf", "Hf", "Hf", "Hf", "Hf", "Hf", "Hf", "Hf", "Hf", "Hf", "Hf", "Hf", "Hf", "Hf", "Hf", "Hf", "Hf", "Au", "Au", "Au", "Au", "Au", "Au", "Au", "Au", "Au"], "cartesian_positions_angstrom": [[1.904, 2.063, -18.506], [-1.645, 8.364, -18.43], [5.47, 7.098, -18.42], [-3.446, 5.815, -18.39], [3.677, 4.614, -18.394], [-0.73, 3.958, -18.372], [0.122, 10.865, -18.301], [2.77, 8.946, -18.216], [1.027, 6.48, -18.18], [-3.887, 8.072, -16.366], [-5.67, 5.672, -16.347], [5.899, 4.926, -16.304], [-0.302, 1.73, -16.305], [1.534, 4.096, -16.305], [-2.837, 3.576, -16.293], [-1.395, 6.166, -16.274], [0.401, 8.752, -16.17], [3.394, 6.693, -16.161], [2.786, 9.102, -15.005], [0.97, 6.344, -14.968], [-1.836, 8.381, -14.513], [1.931, 1.948, -14.453], [5.724, 7.121, -14.371], [-0.838, 4.206, -14.334], [3.782, 4.56, -14.268], [-3.265, 5.42, -14.187], [0.049, 10.192, -12.144], [-2.099, 2.668, -11.972], [1.965, 2.72, -11.972], [-0.072, 4.066, -12.013], [-1.866, 8.743, -11.934], [-3.898, 4.358, -11.976], [3.941, 4.176, -11.905], [1.975, 8.945, -11.652], [1.976, 7.102, -10.086], [-1.96, 7.139, -10.09], [-0.036, 5.656, -10.068], [-5.997, 7.036, -9.984], [5.982, 7.009, -9.982], [0.012, 11.295, -9.997], [3.961, 5.68, -9.956], [-3.942, 5.722, -9.937], [1.997, 8.486, -8.003], [-1.989, 8.493, -8.008], [-1.996, 2.827, -8.005], [1.996, 2.828, -8.0], [0.0, 4.262, -8.052], [-3.999, 4.236, -8.012], [3.999, 4.232, -8.006], [0.004, 9.904, -8.002], [2.004, 7.084, -6.011], [-2.004, 7.084, -6.011], [-2.004, 1.417, -6.011], [2.004, 1.417, -6.011], [-4.007, 5.667, -6.011], [0.0, 0.0, -6.011], [0.0, 5.667, -6.011], [4.007, 5.667, -6.011], [-4.007, 4.25, -4.007], [0.0, 9.918, -4.007], [0.0, 4.25, -4.007], [4.007, 4.25, -4.007], [-2.004, 8.501, -4.007], [2.004, 2.834, -4.007], [2.004, 8.501, -4.007], [-2.004, 2.834, -4.007], [-2.004, 7.084, -2.004], [2.004, 1.417, -2.004], [2.004, 7.084, -2.004], [-2.004, 1.417, -2.004], [0.0, 0.0, -2.004], [4.007, 5.667, -2.004], [-4.007, 5.667, -2.004], [0.0, 5.667, -2.004], [0.0, 9.918, 0.0], [4.007, 4.25, 0.0], [-4.007, 4.25, 0.0], [0.0, 4.25, 0.0], [2.004, 2.834, 0.0], [-2.004, 2.834, 0.0], [-2.004, 8.501, 0.0], [2.004, 8.501, 0.0], [2.004, 1.417, 2.004], [-2.004, 1.417, 2.004], [-2.004, 7.084, 2.004], [2.004, 7.084, 2.004], [4.007, 5.667, 2.004], [0.0, 5.667, 2.004], [0.0, 0.0, 2.004], [-4.007, 5.667, 2.004], [4.007, 4.25, 4.007], [0.0, 4.25, 4.007], [0.0, 9.918, 4.007], [-4.007, 4.25, 4.007], [-2.004, 2.834, 4.007], [2.004, 8.501, 4.007], [2.004, 2.834, 4.007], [-2.004, 8.501, 4.007], [-2.004, 1.417, 6.011], [2.004, 7.084, 6.011], [2.004, 1.417, 6.011], [-2.004, 7.084, 6.011], [0.0, 5.667, 6.011], [-4.007, 5.667, 6.011], [4.007, 5.667, 6.011], [0.0, 0.0, 6.011], [-4.009, 4.218, 7.985], [0.023, 9.9, 7.999], [3.99, 4.234, 8.005], [-0.007, 4.277, 8.064], [-1.996, 8.514, 7.996], [1.989, 2.841, 7.995], [-1.992, 2.83, 7.999], [2.0, 8.448, 8.05], [-3.934, 5.76, 9.848], [0.028, 11.377, 9.93], [5.944, 6.948, 9.923], [3.921, 5.538, 10.061], [-5.977, 7.075, 9.998], [-0.029, 5.677, 10.096], [-1.966, 7.163, 10.066], [1.996, 7.095, 10.151], [-3.829, 4.399, 11.865], [-2.096, 2.665, 11.844], [0.041, 9.988, 11.949], [-2.099, 8.716, 11.948], [-0.062, 3.998, 11.985], [2.142, 8.746, 11.965], [2.1, 2.832, 11.96], [3.921, 4.369, 12.162], [-3.317, 5.25, 14.137], [0.024, 10.79, 14.214], [-0.944, 3.947, 14.266], [5.66, 6.89, 14.285], [1.924, 1.777, 14.378], [-1.922, 8.066, 14.431], [2.684, 8.784, 14.6], [0.952, 6.023, 14.954], [3.345, 6.46, 16.061], [0.404, 8.46, 16.1], [-2.983, 3.327, 16.2], [5.871, 4.609, 16.204], [-1.434, 5.88, 16.221], [-5.737, 5.307, 16.234], [1.461, 3.791, 16.264], [-0.377, 1.443, 16.274], [-3.951, 7.745, 16.266], [0.99, 6.19, 18.1], [3.648, 4.308, 18.212], [2.718, 8.656, 18.256], [0.074, 10.555, 18.306], [-0.818, 3.663, 18.294], [-3.52, 5.516, 18.312], [5.405, 6.798, 18.341], [-1.697, 8.065, 18.349], [1.86, 1.743, 18.429], [-0.396, 1.452, 20.229], [1.392, 4.038, 20.17], [3.131, 6.492, 20.193], [-5.702, 5.167, 20.246], [-3.91, 7.757, 20.215], [5.85, 4.597, 20.231], [-3.069, 3.339, 20.214], [-1.209, 5.847, 20.185], [0.561, 8.318, 20.213], [-0.814, 3.662, 22.148], [0.963, 6.168, 22.188], [2.753, 8.672, 22.181], [1.854, 1.772, 22.135], [3.619, 4.282, 22.136], [5.393, 6.807, 22.141], [-3.474, 5.539, 22.155], [-1.699, 8.04, 22.165], [0.072, 10.557, 22.126], [-0.372, 1.438, 24.191], [1.417, 3.952, 24.244], [3.214, 6.469, 24.238], [-5.737, 5.233, 24.214], [-3.951, 7.741, 24.229], [5.853, 4.604, 24.196], [-3.029, 3.32, 24.244], [-1.264, 5.848, 24.25], [0.514, 8.389, 24.248], [0.003, 10.624, 26.177], [1.81, 1.755, 26.179], [3.697, 4.268, 26.182], [2.757, 8.691, 26.14], [-3.51, 5.53, 26.137], [-1.736, 8.134, 26.148], [5.48, 6.758, 26.196], [-0.806, 3.568, 26.181], [0.989, 6.172, 26.142]]}, "structure_relaxed_in_r2scan": {"lattice_angstrom": [[8.015, 5.667, 0.0], [-8.015, 5.667, 0.0], [4.836, -1.859, 46.455]], "species": ["Hf", "Hf", "Hf", "Hf", "Hf", "Hf", "Hf", "Hf", "Hf", "Hf", "Hf", "Hf", "Hf", "Hf", "Hf", "Hf", "Hf", "Hf", "Se", "Se", "Se", "Se", "Se", "Zn", "Zn", "Zn", "Se", "Zn", "Zn", "Se", "Zn", "Se", "Se", "Zn", "Se", "Se", "Zn", "Se", "Se", "Zn", "Zn", "Zn", "Zn", "Zn", "Zn", "Zn", "Se", "Se", "Se", "Se", "Se", "Se", "Se", "Se", "Zn", "Zn", "Zn", "Zn", "Se", "Se", "Se", "Se", "Zn", "Zn", "Zn", "Zn", "Se", "Se", "Se", "Se", "Zn", "Zn", "Zn", "Zn", "Se", "Se", "Se", "Se", "Zn", "Zn", "Zn", "Zn", "Se", "Se", "Se", "Se", "Zn", "Zn", "Zn", "Zn", "Se", "Se", "Se", "Se", "Zn", "Zn", "Zn", "Zn", "Se", "Se", "Se", "Se", "Zn", "Zn", "Zn", "Zn", "Se", "Se", "Se", "Se", "Zn", "Zn", "Zn", "Zn", "Zn", "Zn", "Se", "Zn", "Se", "Zn", "Se", "Se", "Se", "Zn", "Se", "Zn", "Se", "Zn", "Zn", "Se", "Zn", "Zn", "Zn", "Se", "Se", "Se", "Se", "Se", "Hf", "Hf", "Hf", "Hf", "Hf", "Hf", "Hf", "Hf", "Hf", "Hf", "Hf", "Hf", "Hf", "Hf", "Hf", "Hf", "Hf", "Hf", "Au", "Au", "Au", "Au", "Au", "Au", "Au", "Au", "Au", "Hf", "Hf", "Hf", "Hf", "Hf", "Hf", "Hf", "Hf", "Hf", "Hf", "Hf", "Hf", "Hf", "Hf", "Hf", "Hf", "Hf", "Hf", "Au", "Au", "Au", "Au", "Au", "Au", "Au", "Au", "Au"], "cartesian_positions_angstrom": [[1.904, 2.045, -18.462], [-1.653, 8.349, -18.412], [5.482, 7.075, -18.372], [-3.449, 5.784, -18.405], [3.683, 4.59, -18.42], [-0.728, 3.942, -18.377], [0.138, 10.837, -18.357], [2.778, 8.94, -18.191], [1.048, 6.468, -18.269], [-3.887, 8.049, -16.335], [-5.68, 5.659, -16.333], [5.909, 4.874, -16.279], [-0.283, 1.697, -16.268], [1.526, 4.103, -16.309], [-2.805, 3.562, -16.237], [-1.358, 6.18, -16.281], [0.405, 8.716, -16.179], [3.397, 6.672, -16.142], [2.788, 9.091, -15.011], [1.0, 6.287, -14.785], [-1.825, 8.324, -14.447], [1.95, 1.98, -14.41], [5.712, 7.128, -14.309], [-0.788, 4.2, -14.378], [3.845, 4.601, -14.258], [-3.226, 5.515, -14.257], [0.048, 10.21, -12.138], [-2.128, 2.652, -11.997], [1.938, 2.7, -11.99], [-0.096, 4.045, -12.01], [-1.868, 8.756, -11.94], [-3.905, 4.389, -12.002], [3.922, 4.174, -11.894], [1.985, 8.983, -11.638], [1.962, 7.112, -10.092], [-1.961, 7.151, -10.078], [-0.049, 5.642, -10.115], [-6.003, 7.04, -9.962], [5.972, 7.018, -9.963], [-0.002, 11.3, -10.002], [3.949, 5.692, -9.972], [-3.941, 5.722, -9.965], [1.996, 8.484, -8.019], [-1.997, 8.502, -8.016], [-1.998, 2.842, -8.01], [1.987, 2.842, -8.007], [-0.004, 4.277, -8.051], [-4.004, 4.246, -8.009], [3.994, 4.242, -8.001], [0.002, 9.907, -7.992], [2.004, 7.084, -6.011], [-2.004, 7.084, -6.011], [-2.004, 1.417, -6.011], [2.004, 1.417, -6.011], [-4.007, 5.667, -6.011], [0.0, 0.0, -6.011], [0.0, 5.667, -6.011], [4.007, 5.667, -6.011], [-4.007, 4.25, -4.007], [0.0, 9.918, -4.007], [0.0, 4.25, -4.007], [4.007, 4.25, -4.007], [-2.004, 8.501, -4.007], [2.004, 2.834, -4.007], [2.004, 8.501, -4.007], [-2.004, 2.834, -4.007], [-2.004, 7.084, -2.004], [2.004, 1.417, -2.004], [2.004, 7.084, -2.004], [-2.004, 1.417, -2.004], [0.0, 0.0, -2.004], [4.007, 5.667, -2.004], [-4.007, 5.667, -2.004], [0.0, 5.667, -2.004], [0.0, 9.918, 0.0], [4.007, 4.25, 0.0], [-4.007, 4.25, 0.0], [0.0, 4.25, 0.0], [2.004, 2.834, 0.0], [-2.004, 2.834, 0.0], [-2.004, 8.501, 0.0], [2.004, 8.501, 0.0], [2.004, 1.417, 2.004], [-2.004, 1.417, 2.004], [-2.004, 7.084, 2.004], [2.004, 7.084, 2.004], [4.007, 5.667, 2.004], [0.0, 5.667, 2.004], [0.0, 0.0, 2.004], [-4.007, 5.667, 2.004], [4.007, 4.25, 4.007], [0.0, 4.25, 4.007], [0.0, 9.918, 4.007], [-4.007, 4.25, 4.007], [-2.004, 2.834, 4.007], [2.004, 8.501, 4.007], [2.004, 2.834, 4.007], [-2.004, 8.501, 4.007], [-2.004, 1.417, 6.011], [2.004, 7.084, 6.011], [2.004, 1.417, 6.011], [-2.004, 7.084, 6.011], [0.0, 5.667, 6.011], [-4.007, 5.667, 6.011], [4.007, 5.667, 6.011], [0.0, 0.0, 6.011], [-4.008, 4.224, 7.981], [0.029, 9.905, 7.992], [3.992, 4.237, 7.991], [-0.006, 4.296, 8.069], [-1.991, 8.525, 8.003], [1.98, 2.855, 7.997], [-1.986, 2.844, 8.008], [2.002, 8.445, 8.073], [-3.938, 5.764, 9.859], [0.031, 11.39, 9.934], [5.946, 6.959, 9.908], [3.925, 5.541, 10.061], [-5.976, 7.088, 9.98], [-0.024, 5.672, 10.151], [-1.961, 7.166, 10.051], [2.003, 7.102, 10.165], [-3.818, 4.42, 11.869], [-2.096, 2.642, 11.877], [0.038, 9.98, 11.935], [-2.117, 8.705, 11.955], [-0.068, 4.003, 12.011], [2.165, 8.784, 11.984], [2.082, 2.836, 11.975], [3.917, 4.373, 12.145], [-3.272, 5.277, 14.163], [-0.014, 10.816, 14.189], [-0.878, 3.907, 14.354], [5.686, 6.937, 14.173], [1.917, 1.78, 14.319], [-1.921, 8.063, 14.393], [2.676, 8.773, 14.616], [0.945, 6.009, 14.894], [3.337, 6.43, 16.086], [0.385, 8.455, 16.102], [-2.955, 3.303, 16.172], [5.858, 4.62, 16.194], [-1.449, 5.894, 16.207], [-5.743, 5.321, 16.216], [1.464, 3.797, 16.27], [-0.359, 1.434, 16.242], [-3.975, 7.757, 16.247], [0.983, 6.184, 18.127], [3.63, 4.313, 18.286], [2.713, 8.652, 18.236], [0.075, 10.554, 18.344], [-0.821, 3.665, 18.31], [-3.529, 5.504, 18.324], [5.416, 6.791, 18.304], [-1.711, 8.068, 18.317], [1.853, 1.735, 18.389], [-0.409, 1.46, 20.22], [1.367, 4.052, 20.169], [3.117, 6.513, 20.21], [-5.689, 5.14, 20.251], [-3.901, 7.73, 20.186], [5.848, 4.587, 20.25], [-3.082, 3.327, 20.185], [-1.212, 5.852, 20.154], [0.564, 8.31, 20.212], [-0.827, 3.665, 22.157], [0.945, 6.163, 22.164], [2.751, 8.672, 22.179], [1.852, 1.761, 22.102], [3.613, 4.28, 22.111], [5.4, 6.815, 22.133], [-3.476, 5.525, 22.162], [-1.708, 8.023, 22.142], [0.072, 10.557, 22.127], [-0.363, 1.433, 24.219], [1.416, 3.94, 24.237], [3.198, 6.451, 24.252], [-5.73, 5.246, 24.239], [-3.957, 7.751, 24.226], [5.84, 4.593, 24.208], [-3.037, 3.32, 24.271], [-1.269, 5.847, 24.285], [0.507, 8.378, 24.254], [0.007, 10.624, 26.178], [1.796, 1.742, 26.217], [3.694, 4.265, 26.227], [2.742, 8.697, 26.133], [-3.533, 5.546, 26.168], [-1.755, 8.139, 26.148], [5.489, 6.746, 26.181], [-0.793, 3.541, 26.179], [0.981, 6.154, 26.171]]}}, {"contact_face": "(001)", "contact_strains_percent": [3.3, -4.1], "area_angstrom2": 113.5, "formula": "Au23Hf66Se76Zn70", "electron_barrier_eV": 0.79, "hole_barrier_eV": 1.5, "interface_energy_J_per_m2": 0.51, "rough_electron_barriers_at_the_semiconductors_upper_and_lower_faces_from_the_field_in_its_middle_eV": [0.98, 0.61], "k_mesh": [4, 2, 1], "largest_force_eV_per_angstrom": 0.036, "relaxation_settled": true, "thickest_mixed_layer_angstrom": 0.8, "contact_atoms": 89, "contact_atoms_over_3.6_angstrom_from_the_semiconductors": 61, "structure_from_the_learned_potential": {"lattice_angstrom": [[-8.015, 5.667, 0.0], [-4.007, -11.334, 0.0], [-0.803, -1.929, 45.927]], "species": ["Hf", "Hf", "Hf", "Hf", "Hf", "Hf", "Hf", "Hf", "Hf", "Hf", "Hf", "Hf", "Hf", "Hf", "Hf", "Hf", "Hf", "Hf", "Hf", "Hf", "Hf", "Hf", "Se", "Se", "Se", "Se", "Se", "Se", "Zn", "Zn", "Zn", "Se", "Se", "Zn", "Zn", "Zn", "Zn", "Se", "Se", "Se", "Zn", "Se", "Se", "Se", "Zn", "Zn", "Se", "Se", "Zn", "Zn", "Zn", "Zn", "Zn", "Zn", "Zn", "Zn", "Se", "Se", "Se", "Se", "Se", "Se", "Se", "Se", "Se", "Se", "Zn", "Zn", "Zn", "Zn", "Zn", "Se", "Se", "Se", "Se", "Se", "Zn", "Zn", "Zn", "Zn", "Zn", "Se", "Se", "Se", "Se", "Se", "Zn", "Zn", "Zn", "Zn", "Zn", "Se", "Se", "Se", "Se", "Se", "Zn", "Zn", "Zn", "Zn", "Zn", "Se", "Se", "Se", "Se", "Se", "Zn", "Zn", "Zn", "Zn", "Zn", "Se", "Se", "Se", "Se", "Se", "Zn", "Zn", "Zn", "Zn", "Zn", "Se", "Se", "Se", "Se", "Se", "Zn", "Zn", "Zn", "Zn", "Zn", "Se", "Se", "Se", "Se", "Se", "Zn", "Zn", "Zn", "Zn", "Zn", "Zn", "Zn", "Zn", "Zn", "Se", "Se", "Se", "Zn", "Se", "Se", "Zn", "Se", "Se", "Zn", "Zn", "Se", "Zn", "Se", "Zn", "Zn", "Zn", "Au", "Se", "Se", "Se", "Se", "Se", "Se", "Hf", "Hf", "Hf", "Hf", "Hf", "Hf", "Hf", "Hf", "Hf", "Hf", "Hf", "Hf", "Hf", "Hf", "Hf", "Hf", "Hf", "Hf", "Hf", "Hf", "Hf", "Hf", "Au", "Au", "Au", "Au", "Au", "Au", "Au", "Au", "Au", "Au", "Au", "Hf", "Hf", "Hf", "Hf", "Hf", "Hf", "Hf", "Hf", "Hf", "Hf", "Hf", "Hf", "Hf", "Hf", "Hf", "Hf", "Hf", "Hf", "Hf", "Hf", "Hf", "Hf", "Au", "Au", "Au", "Au", "Au", "Au", "Au", "Au", "Au", "Au", "Au"], "cartesian_positions_angstrom": [[-10.13, -3.522, -18.357], [-5.824, -4.07, -18.345], [-6.508, -8.691, -18.313], [-9.452, 1.075, -18.274], [-0.627, 0.043, -18.281], [-3.297, -2.002, -18.256], [-8.336, -6.146, -18.248], [-3.964, -6.624, -18.19], [-7.643, -1.466, -18.13], [-5.111, 0.586, -18.046], [-6.851, 3.109, -18.057], [-4.265, -8.94, -16.238], [-7.995, -3.799, -16.214], [-10.48, -5.751, -16.211], [-2.671, 0.354, -16.212], [-3.663, -4.328, -16.182], [-5.479, -1.884, -16.186], [-1.241, -2.277, -16.195], [-6.119, -6.336, -16.194], [-9.863, -1.259, -16.143], [-4.492, 2.945, -16.072], [-7.473, 0.772, -16.019], [-6.888, 3.246, -14.946], [-5.059, 0.447, -14.925], [-6.257, -8.705, -14.448], [-10.141, -3.498, -14.417], [-5.868, -4.044, -14.374], [-1.68, -4.477, -14.325], [-8.25, -6.032, -14.205], [-3.15, -1.537, -14.21], [-0.774, -0.299, -14.165], [-7.933, -1.364, -12.191], [-3.995, -6.847, -12.133], [-6.11, -2.899, -11.965], [-1.903, -3.103, -11.928], [-10.032, -2.547, -11.932], [-5.936, -8.206, -11.928], [-8.163, 4.334, -11.943], [-3.938, -1.717, -11.944], [-8.083, -6.903, -11.934], [-6.086, 3.188, -11.619], [-2.043, 1.497, -10.107], [-5.997, 1.374, -10.07], [-10.069, -4.161, -10.064], [-7.964, -0.172, -10.095], [-3.947, -0.025, -10.084], [-6.004, -4.284, -9.984], [-1.928, -4.396, -9.936], [-4.002, -5.736, -10.018], [-0.043, 0.108, -9.936], [-8.07, -5.53, -9.887], [-6.015, 2.805, -8.014], [-1.988, -2.849, -8.018], [-6.028, -8.498, -8.009], [-5.99, -2.836, -8.004], [-10.022, -2.819, -7.997], [-3.986, -1.406, -8.051], [-8.01, 4.254, -8.026], [-8.044, -7.087, -8.012], [-7.99, -1.438, -8.006], [-4.025, -7.099, -7.994], [-6.011, -4.25, -6.011], [-6.011, 1.417, -6.011], [-2.004, -4.25, -6.011], [-6.011, -9.918, -6.011], [-10.018, -4.25, -6.011], [-4.007, 0.0, -6.011], [-8.014, -5.667, -6.011], [0.0, 0.0, -6.011], [-4.007, -5.667, -6.011], [-8.014, 0.0, -6.011], [-4.007, -1.417, -4.007], [-8.014, -7.084, -4.007], [-8.014, 4.25, -4.007], [-4.007, -7.084, -4.007], [-8.014, -1.417, -4.007], [-6.011, -8.501, -4.007], [-6.011, -2.834, -4.007], [-10.018, -2.834, -4.007], [-2.004, -2.834, -4.007], [-6.011, 2.834, -4.007], [-6.011, -9.918, -2.004], [-6.011, -4.25, -2.004], [-10.018, -4.25, -2.004], [-2.004, -4.25, -2.004], [-6.011, 1.417, -2.004], [-4.007, -5.667, -2.004], [-4.007, 0.0, -2.004], [-8.014, 0.0, -2.004], [-4.007, -11.334, -2.004], [-8.014, -5.667, -2.004], [-4.007, -7.084, 0.0], [-4.007, -1.417, 0.0], [-8.014, -1.417, 0.0], [-8.014, 4.25, 0.0], [-8.014, -7.084, 0.0], [-2.004, -2.834, 0.0], [-6.011, -8.501, 0.0], [-6.011, 2.834, 0.0], [-10.018, -2.834, 0.0], [-6.011, -2.834, 0.0], [-2.004, -4.25, 2.004], [-6.011, -9.918, 2.004], [-6.011, 1.417, 2.004], [-10.018, -4.25, 2.004], [-6.011, -4.25, 2.004], [-4.007, -11.334, 2.004], [-4.007, -5.667, 2.004], [-8.014, -5.667, 2.004], [-8.014, 0.0, 2.004], [-4.007, 0.0, 2.004], [-8.014, 4.25, 4.007], [-4.007, -7.084, 4.007], [-8.014, -7.084, 4.007], [-8.014, -1.417, 4.007], [-4.007, -1.417, 4.007], [-10.018, -2.834, 4.007], [-2.004, -2.834, 4.007], [-6.011, -2.834, 4.007], [-6.011, 2.834, 4.007], [-6.011, -8.501, 4.007], [-10.018, -4.25, 6.011], [-2.004, -4.25, 6.011], [-6.011, -4.25, 6.011], [-6.011, 1.417, 6.011], [-6.011, -9.918, 6.011], [-8.014, 0.0, 6.011], [-4.007, -11.334, 6.011], [-4.007, 0.0, 6.011], [-8.014, -5.667, 6.011], [-4.007, -5.667, 6.011], [-8.022, -7.126, 7.986], [-4.009, -7.108, 7.991], [-8.056, 4.253, 7.998], [-7.956, -1.43, 8.022], [-4.027, -1.369, 8.036], [-2.046, -2.822, 8.005], [-6.048, 2.853, 8.022], [-10.023, -2.833, 8.02], [-5.959, -2.894, 8.057], [-5.971, -8.561, 8.08], [-8.098, -5.363, 9.59], [-0.139, 0.136, 9.878], [-7.926, 0.14, 9.933], [-3.89, 0.161, 9.998], [-2.013, -4.344, 9.928], [-5.917, -4.517, 10.008], [-10.101, -4.206, 10.075], [-3.846, -6.13, 10.293], [-5.949, 1.602, 10.173], [-6.016, -9.707, 10.23], [-10.715, -2.108, 11.645], [-4.066, -1.638, 11.68], [-8.133, -1.503, 11.704], [-6.152, -2.885, 11.743], [-1.956, -2.874, 11.796], [-8.195, 4.475, 11.959], [-6.077, 3.212, 12.039], [-8.211, -7.029, 13.3], [-6.786, -8.901, 13.791], [-1.263, 0.234, 13.932], [-7.948, -0.966, 13.978], [-3.504, -1.369, 14.158], [-10.438, -3.33, 14.188], [-1.846, -4.181, 14.226], [-6.358, -3.541, 14.22], [-5.524, 0.89, 14.266], [-4.493, -6.368, 14.607], [-7.36, 3.659, 14.935], [-6.791, -5.949, 15.768], [-4.102, -3.9, 15.822], [-10.161, -0.898, 15.852], [-4.77, -8.737, 15.836], [-4.988, 3.202, 15.851], [-7.703, 1.181, 15.958], [-5.881, -1.337, 16.019], [-3.283, 0.649, 16.03], [-10.858, -5.365, 16.009], [-8.393, -3.356, 16.032], [-1.647, -1.903, 16.094], [-4.455, -6.264, 17.768], [-7.275, 3.517, 17.916], [-6.897, -8.282, 17.932], [-8.741, -5.761, 17.96], [-8.059, -1.083, 18.049], [-1.934, -4.253, 18.045], [-1.088, 0.45, 18.044], [-6.213, -3.717, 18.064], [-3.754, -1.655, 18.111], [-5.504, 0.975, 18.099], [-10.637, -3.116, 18.084], [-8.42, -3.445, 19.879], [-10.926, -5.521, 19.884], [-5.121, 3.3, 19.885], [-7.713, 1.266, 19.91], [-10.315, -0.848, 19.905], [-4.785, -8.531, 19.955], [-1.445, -1.881, 19.809], [-4.081, -4.021, 19.957], [-6.553, -6.017, 19.904], [-3.287, 0.741, 19.888], [-5.913, -1.37, 19.982], [-8.766, -5.737, 21.833], [-7.327, 3.541, 21.831], [-5.505, 0.972, 21.809], [-8.099, -1.103, 21.804], [-10.597, -3.181, 21.835], [-1.123, 0.434, 21.813], [-1.864, -4.177, 21.833], [-4.408, -6.258, 21.857], [-6.971, -8.316, 21.835], [-3.654, -1.624, 21.79], [-6.246, -3.687, 21.841], [-8.418, -3.399, 23.896], [-10.975, -5.497, 23.874], [-5.136, 3.259, 23.89], [-7.699, 1.203, 23.866], [-10.223, -0.834, 23.887], [-4.773, -8.586, 23.876], [-1.521, -1.872, 23.899], [-4.037, -3.918, 23.9], [-6.585, -5.98, 23.88], [-3.34, 0.679, 23.866], [-5.865, -1.352, 23.839], [-8.003, -1.061, 25.828], [-10.601, -3.137, 25.774], [-8.778, -5.722, 25.726], [-7.318, 3.447, 25.764], [-1.811, -4.2, 25.857], [-4.405, -6.253, 25.76], [-1.133, 0.456, 25.766], [-3.751, -1.622, 25.868], [-6.252, -3.579, 25.812], [-6.95, -8.322, 25.761], [-5.565, 0.894, 25.816]]}, "structure_relaxed_in_r2scan": {"lattice_angstrom": [[-8.015, 5.667, 0.0], [-4.007, -11.334, 0.0], [-0.811, -1.918, 45.939]], "species": ["Hf", "Hf", "Hf", "Hf", "Hf", "Hf", "Hf", "Hf", "Hf", "Hf", "Hf", "Hf", "Hf", "Hf", "Hf", "Hf", "Hf", "Hf", "Hf", "Hf", "Hf", "Hf", "Se", "Se", "Se", "Se", "Se", "Se", "Zn", "Zn", "Zn", "Se", "Se", "Zn", "Zn", "Zn", "Zn", "Se", "Se", "Se", "Zn", "Se", "Se", "Se", "Zn", "Zn", "Se", "Se", "Zn", "Zn", "Zn", "Zn", "Zn", "Zn", "Zn", "Zn", "Se", "Se", "Se", "Se", "Se", "Se", "Se", "Se", "Se", "Se", "Zn", "Zn", "Zn", "Zn", "Zn", "Se", "Se", "Se", "Se", "Se", "Zn", "Zn", "Zn", "Zn", "Zn", "Se", "Se", "Se", "Se", "Se", "Zn", "Zn", "Zn", "Zn", "Zn", "Se", "Se", "Se", "Se", "Se", "Zn", "Zn", "Zn", "Zn", "Zn", "Se", "Se", "Se", "Se", "Se", "Zn", "Zn", "Zn", "Zn", "Zn", "Se", "Se", "Se", "Se", "Se", "Zn", "Zn", "Zn", "Zn", "Zn", "Se", "Se", "Se", "Se", "Se", "Zn", "Zn", "Zn", "Zn", "Zn", "Se", "Se", "Se", "Se", "Se", "Zn", "Zn", "Zn", "Zn", "Zn", "Zn", "Zn", "Zn", "Zn", "Se", "Se", "Se", "Zn", "Se", "Se", "Zn", "Se", "Se", "Zn", "Zn", "Se", "Zn", "Se", "Zn", "Zn", "Zn", "Au", "Se", "Se", "Se", "Se", "Se", "Se", "Hf", "Hf", "Hf", "Hf", "Hf", "Hf", "Hf", "Hf", "Hf", "Hf", "Hf", "Hf", "Hf", "Hf", "Hf", "Hf", "Hf", "Hf", "Hf", "Hf", "Hf", "Hf", "Au", "Au", "Au", "Au", "Au", "Au", "Au", "Au", "Au", "Au", "Au", "Hf", "Hf", "Hf", "Hf", "Hf", "Hf", "Hf", "Hf", "Hf", "Hf", "Hf", "Hf", "Hf", "Hf", "Hf", "Hf", "Hf", "Hf", "Hf", "Hf", "Hf", "Hf", "Au", "Au", "Au", "Au", "Au", "Au", "Au", "Au", "Au", "Au", "Au"], "cartesian_positions_angstrom": [[-10.128, -3.534, -18.31], [-5.793, -4.099, -18.292], [-6.502, -8.698, -18.284], [-9.46, 1.048, -18.242], [-0.621, 0.03, -18.306], [-3.318, -2.012, -18.275], [-8.328, -6.149, -18.286], [-3.958, -6.639, -18.245], [-7.613, -1.48, -18.192], [-5.134, 0.556, -18.025], [-6.83, 3.11, -18.056], [-4.265, -8.937, -16.214], [-7.963, -3.814, -16.206], [-10.468, -5.736, -16.207], [-2.661, 0.358, -16.191], [-3.654, -4.366, -16.141], [-5.493, -1.917, -16.164], [-1.246, -2.312, -16.201], [-6.101, -6.355, -16.185], [-9.843, -1.297, -16.157], [-4.484, 2.952, -16.042], [-7.483, 0.754, -15.983], [-6.885, 3.276, -14.92], [-5.05, 0.423, -14.918], [-6.262, -8.714, -14.396], [-10.103, -3.52, -14.353], [-5.889, -4.08, -14.282], [-1.672, -4.435, -14.226], [-8.192, -5.935, -14.18], [-3.178, -1.655, -14.296], [-0.788, -0.299, -14.211], [-7.928, -1.37, -12.174], [-3.982, -6.84, -12.126], [-6.097, -2.912, -11.971], [-1.905, -3.12, -11.946], [-10.024, -2.558, -11.936], [-5.938, -8.187, -11.931], [-8.179, 4.358, -11.946], [-3.941, -1.713, -11.986], [-8.096, -6.888, -11.939], [-6.113, 3.226, -11.589], [-2.052, 1.514, -10.1], [-5.998, 1.374, -10.077], [-10.075, -4.154, -10.041], [-7.97, -0.172, -10.097], [-3.945, -0.032, -10.138], [-5.998, -4.28, -9.961], [-1.929, -4.386, -9.919], [-3.998, -5.732, -10.018], [-0.057, 0.115, -9.95], [-8.071, -5.517, -9.888], [-6.022, 2.798, -8.028], [-1.994, -2.836, -8.019], [-6.037, -8.49, -8.009], [-5.98, -2.823, -8.001], [-10.021, -2.808, -7.992], [-3.983, -1.387, -8.062], [-8.011, 4.264, -8.025], [-8.051, -7.083, -8.009], [-7.987, -1.434, -7.995], [-4.027, -7.097, -7.985], [-6.011, -4.25, -6.011], [-6.011, 1.417, -6.011], [-2.004, -4.25, -6.011], [-6.011, -9.918, -6.011], [-10.018, -4.25, -6.011], [-4.007, 0.0, -6.011], [-8.014, -5.667, -6.011], [0.0, 0.0, -6.011], [-4.007, -5.667, -6.011], [-8.014, 0.0, -6.011], [-4.007, -1.417, -4.007], [-8.014, -7.084, -4.007], [-8.014, 4.25, -4.007], [-4.007, -7.084, -4.007], [-8.014, -1.417, -4.007], [-6.011, -8.501, -4.007], [-6.011, -2.834, -4.007], [-10.018, -2.834, -4.007], [-2.004, -2.834, -4.007], [-6.011, 2.834, -4.007], [-6.011, -9.918, -2.004], [-6.011, -4.25, -2.004], [-10.018, -4.25, -2.004], [-2.004, -4.25, -2.004], [-6.011, 1.417, -2.004], [-4.007, -5.667, -2.004], [-4.007, 0.0, -2.004], [-8.014, 0.0, -2.004], [-4.007, -11.334, -2.004], [-8.014, -5.667, -2.004], [-4.007, -7.084, 0.0], [-4.007, -1.417, 0.0], [-8.014, -1.417, 0.0], [-8.014, 4.25, 0.0], [-8.014, -7.084, 0.0], [-2.004, -2.834, 0.0], [-6.011, -8.501, 0.0], [-6.011, 2.834, 0.0], [-10.018, -2.834, 0.0], [-6.011, -2.834, 0.0], [-2.004, -4.25, 2.004], [-6.011, -9.918, 2.004], [-6.011, 1.417, 2.004], [-10.018, -4.25, 2.004], [-6.011, -4.25, 2.004], [-4.007, -11.334, 2.004], [-4.007, -5.667, 2.004], [-8.014, -5.667, 2.004], [-8.014, 0.0, 2.004], [-4.007, 0.0, 2.004], [-8.014, 4.25, 4.007], [-4.007, -7.084, 4.007], [-8.014, -7.084, 4.007], [-8.014, -1.417, 4.007], [-4.007, -1.417, 4.007], [-10.018, -2.834, 4.007], [-2.004, -2.834, 4.007], [-6.011, -2.834, 4.007], [-6.011, 2.834, 4.007], [-6.011, -8.501, 4.007], [-10.018, -4.25, 6.011], [-2.004, -4.25, 6.011], [-6.011, -4.25, 6.011], [-6.011, 1.417, 6.011], [-6.011, -9.918, 6.011], [-8.014, 0.0, 6.011], [-4.007, -11.334, 6.011], [-4.007, 0.0, 6.011], [-8.014, -5.667, 6.011], [-4.007, -5.667, 6.011], [-8.032, -7.127, 7.979], [-4.005, -7.102, 7.984], [-8.06, 4.262, 7.992], [-7.954, -1.433, 8.015], [-4.034, -1.368, 8.033], [-2.056, -2.812, 8.001], [-6.063, 2.849, 8.016], [-10.021, -2.823, 8.019], [-5.958, -2.902, 8.075], [-5.976, -8.548, 8.079], [-8.081, -5.385, 9.62], [-0.155, 0.152, 9.873], [-7.95, 0.152, 9.922], [-3.902, 0.138, 10.011], [-2.032, -4.331, 9.91], [-5.899, -4.538, 10.013], [-10.095, -4.212, 10.064], [-3.811, -6.168, 10.321], [-5.962, 1.585, 10.146], [-6.042, -9.704, 10.219], [-10.652, -2.162, 11.625], [-4.113, -1.635, 11.708], [-8.128, -1.491, 11.71], [-6.172, -2.919, 11.756], [-1.974, -2.854, 11.788], [-8.194, 4.494, 11.939], [-6.057, 3.328, 11.88], [-8.158, -7.163, 13.146], [-6.614, -8.968, 13.514], [-1.214, 0.247, 13.947], [-8.079, -1.076, 14.017], [-3.39, -1.343, 14.14], [-10.437, -3.313, 14.131], [-1.843, -4.197, 14.09], [-6.345, -3.553, 14.211], [-5.511, 0.863, 14.526], [-4.488, -6.346, 14.581], [-7.346, 3.669, 14.925], [-6.728, -5.897, 15.867], [-4.013, -3.892, 15.859], [-10.182, -0.908, 15.923], [-4.764, -8.699, 15.816], [-4.92, 3.344, 15.774], [-7.817, 1.182, 15.928], [-5.888, -1.41, 15.995], [-3.182, 0.673, 15.999], [-10.861, -5.348, 16.008], [-8.429, -3.375, 16.046], [-1.616, -1.87, 16.119], [-4.452, -6.262, 17.9], [-7.218, 3.538, 17.904], [-6.902, -8.277, 17.932], [-8.748, -5.751, 18.02], [-8.031, -1.08, 18.109], [-1.93, -4.234, 18.092], [-1.077, 0.476, 18.086], [-6.194, -3.702, 18.048], [-3.759, -1.619, 18.128], [-5.501, 0.989, 17.95], [-10.644, -3.12, 18.094], [-8.411, -3.43, 19.843], [-10.946, -5.545, 19.949], [-5.141, 3.254, 19.934], [-7.633, 1.284, 19.863], [-10.322, -0.858, 19.92], [-4.794, -8.519, 19.999], [-1.403, -1.878, 19.753], [-4.082, -4.018, 19.987], [-6.557, -6.006, 19.972], [-3.334, 0.771, 19.827], [-5.878, -1.306, 20.036], [-8.78, -5.734, 21.833], [-7.354, 3.538, 21.829], [-5.5, 0.972, 21.822], [-8.08, -1.097, 21.834], [-10.585, -3.173, 21.837], [-1.153, 0.427, 21.828], [-1.836, -4.18, 21.813], [-4.398, -6.248, 21.865], [-6.976, -8.324, 21.838], [-3.632, -1.606, 21.796], [-6.247, -3.669, 21.84], [-8.419, -3.406, 23.912], [-10.979, -5.494, 23.893], [-5.147, 3.27, 23.893], [-7.706, 1.21, 23.908], [-10.218, -0.82, 23.914], [-4.773, -8.585, 23.876], [-1.533, -1.89, 23.92], [-4.01, -3.905, 23.889], [-6.597, -5.982, 23.898], [-3.338, 0.681, 23.911], [-5.843, -1.352, 23.883], [-7.992, -1.059, 25.832], [-10.601, -3.152, 25.754], [-8.772, -5.727, 25.799], [-7.325, 3.434, 25.752], [-1.8, -4.216, 25.957], [-4.404, -6.239, 25.751], [-1.134, 0.449, 25.809], [-3.783, -1.616, 25.952], [-6.23, -3.575, 25.756], [-6.949, -8.312, 25.737], [-5.582, 0.887, 25.856]]}}, {"contact_face": "(101)", "contact_strains_percent": [-0.7, -6.5], "area_angstrom2": 90.8, "formula": "Au21Hf49Se52Zn47", "electron_barrier_eV": 0.38, "hole_barrier_eV": 1.91, "interface_energy_J_per_m2": 0.4, "rough_electron_barriers_at_the_semiconductors_upper_and_lower_faces_from_the_field_in_its_middle_eV": [0.3, 0.47], "depth_of_the_deepest_atom_whose_bonding_differs_from_the_bulks_angstrom": 3.8, "k_mesh": [4, 4, 1], "largest_force_eV_per_angstrom": 0.103, "relaxation_settled": true, "thickest_mixed_layer_angstrom": 1.6, "contact_atoms": 70, "contact_atoms_over_3.6_angstrom_from_the_semiconductors": 40, "structure_from_the_learned_potential": {"lattice_angstrom": [[8.015, 5.667, 0.0], [-8.015, 5.667, 0.0], [-0.898, -4.426, 40.166]], "species": ["Hf", "Hf", "Hf", "Hf", "Hf", "Au", "Au", "Au", "Au", "Au", "Hf", "Hf", "Hf", "Hf", "Hf", "Hf", "Hf", "Hf", "Hf", "Hf", "Se", "Au", "Se", "Se", "Zn", "Zn", "Se", "Se", "Se", "Se", "Zn", "Zn", "Se", "Zn", "Zn", "Zn", "Se", "Zn", "Se", "Se", "Se", "Se", "Se", "Se", "Zn", "Zn", "Zn", "Zn", "Se", "Se", "Se", "Se", "Zn", "Zn", "Zn", "Zn", "Se", "Se", "Se", "Se", "Zn", "Zn", "Zn", "Zn", "Se", "Se", "Se", "Se", "Zn", "Zn", "Zn", "Zn", "Se", "Se", "Se", "Se", "Zn", "Zn", "Zn", "Zn", "Se", "Se", "Se", "Se", "Zn", "Zn", "Zn", "Zn", "Se", "Se", "Se", "Se", "Zn", "Zn", "Zn", "Zn", "Se", "Se", "Se", "Zn", "Zn", "Se", "Zn", "Zn", "Zn", "Zn", "Zn", "Zn", "Se", "Se", "Se", "Se", "Se", "Se", "Se", "Hf", "Se", "Se", "Hf", "Zn", "Hf", "Hf", "Zn", "Zn", "Hf", "Hf", "Hf", "Hf", "Hf", "Au", "Au", "Au", "Au", "Au", "Hf", "Hf", "Hf", "Hf", "Hf", "Hf", "Hf", "Hf", "Hf", "Hf", "Au", "Au", "Au", "Au", "Au", "Hf", "Hf", "Hf", "Hf", "Hf", "Hf", "Hf", "Hf", "Hf", "Hf", "Au", "Au", "Au", "Au", "Au", "Hf", "Hf", "Hf", "Hf", "Hf"], "cartesian_positions_angstrom": [[5.908, 6.33, -16.062], [2.697, 6.408, -16.02], [-0.482, 6.333, -16.002], [-3.71, 6.336, -15.993], [-6.887, 6.382, -15.984], [4.398, 8.33, -14.789], [-0.562, 2.636, -14.788], [-2.091, 8.184, -14.608], [0.889, 8.328, -14.55], [2.918, 2.671, -14.392], [-5.363, 4.985, -13.866], [1.248, 4.985, -13.864], [-2.064, 4.991, -13.793], [-0.571, 10.804, -13.732], [4.309, 5.127, -13.701], [2.705, 7.361, -12.64], [1.142, 1.646, -12.585], [-2.092, 1.901, -12.4], [-0.491, 7.057, -12.28], [-3.688, 7.033, -12.263], [-2.225, 9.348, -11.974], [0.973, 9.576, -11.85], [-0.245, 4.079, -11.809], [-3.789, 4.098, -11.799], [4.067, 5.646, -10.75], [-0.083, 11.335, -10.355], [-5.712, 7.242, -10.168], [1.757, 7.146, -10.119], [-1.997, 6.874, -9.882], [6.012, 7.072, -9.824], [-4.018, 5.475, -9.747], [-0.011, 5.451, -9.753], [4.037, 4.406, -8.247], [1.844, 8.488, -7.985], [-2.036, 8.6, -7.997], [2.214, 2.865, -7.966], [-0.024, 10.016, -8.14], [-1.998, 2.858, -7.901], [-4.081, 4.109, -7.867], [0.081, 4.1, -7.86], [2.004, 7.084, -6.011], [-2.004, 7.084, -6.011], [-2.004, 1.417, -6.011], [2.004, 1.417, -6.011], [-4.007, 5.667, -6.011], [0.0, 0.0, -6.011], [0.0, 5.667, -6.011], [4.007, 5.667, -6.011], [-4.007, 4.25, -4.007], [0.0, 9.918, -4.007], [0.0, 4.25, -4.007], [4.007, 4.25, -4.007], [-2.004, 8.501, -4.007], [2.004, 2.834, -4.007], [2.004, 8.501, -4.007], [-2.004, 2.834, -4.007], [-2.004, 7.084, -2.004], [2.004, 1.417, -2.004], [2.004, 7.084, -2.004], [-2.004, 1.417, -2.004], [0.0, 0.0, -2.004], [4.007, 5.667, -2.004], [-4.007, 5.667, -2.004], [0.0, 5.667, -2.004], [0.0, 9.918, 0.0], [4.007, 4.25, 0.0], [-4.007, 4.25, 0.0], [0.0, 4.25, 0.0], [2.004, 2.834, 0.0], [-2.004, 2.834, 0.0], [-2.004, 8.501, 0.0], [2.004, 8.501, 0.0], [2.004, 1.417, 2.004], [-2.004, 1.417, 2.004], [-2.004, 7.084, 2.004], [2.004, 7.084, 2.004], [4.007, 5.667, 2.004], [0.0, 5.667, 2.004], [0.0, 0.0, 2.004], [-4.007, 5.667, 2.004], [4.007, 4.25, 4.007], [0.0, 4.25, 4.007], [0.0, 9.918, 4.007], [-4.007, 4.25, 4.007], [-2.004, 2.834, 4.007], [2.004, 8.501, 4.007], [2.004, 2.834, 4.007], [-2.004, 8.501, 4.007], [-2.004, 1.417, 6.011], [2.004, 7.084, 6.011], [2.004, 1.417, 6.011], [-2.004, 7.084, 6.011], [0.0, 5.667, 6.011], [-4.007, 5.667, 6.011], [4.007, 5.667, 6.011], [0.0, 0.0, 6.011], [-0.065, 4.222, 7.955], [4.028, 4.205, 7.955], [0.01, 9.857, 8.022], [2.049, 8.571, 7.917], [1.98, 2.882, 7.953], [-3.979, 4.287, 8.116], [-2.035, 2.768, 8.049], [-2.0, 8.435, 8.076], [-0.129, 5.753, 9.783], [4.053, 5.732, 9.799], [0.109, 11.38, 9.871], [-4.033, 5.884, 9.975], [1.956, 7.066, 9.962], [1.969, 1.584, 9.994], [6.103, 7.002, 10.054], [-1.992, 7.217, 10.29], [0.001, 4.123, 11.775], [3.775, 3.987, 11.76], [-3.593, 3.038, 12.153], [1.853, 5.898, 12.332], [0.207, 11.355, 12.469], [-4.421, 5.961, 12.62], [1.88, 2.392, 12.817], [4.562, 6.326, 12.976], [-1.278, 2.193, 13.049], [-2.727, 7.923, 13.185], [0.24, 7.991, 13.837], [2.882, 8.076, 13.987], [0.115, 4.57, 14.472], [-3.1, 4.474, 14.456], [-1.366, 10.346, 14.506], [3.501, 4.499, 14.54], [-6.264, 4.836, 14.544], [0.288, 1.529, 15.402], [-1.528, 6.696, 15.391], [-4.662, 7.175, 15.42], [5.052, 7.003, 15.483], [1.76, 6.502, 15.601], [0.212, 8.952, 16.711], [-1.44, 3.34, 16.743], [-2.922, 8.961, 16.749], [3.33, 8.956, 16.747], [1.812, 3.385, 16.815], [3.459, 5.74, 17.683], [6.668, 5.74, 17.565], [0.165, 5.76, 17.712], [-6.215, 5.734, 17.621], [-3.069, 5.727, 17.584], [-4.602, 7.712, 19.021], [-1.456, 7.666, 19.036], [0.21, 2.047, 18.999], [1.799, 7.683, 19.066], [5.054, 7.689, 19.024], [-4.61, 4.335, 19.815], [-1.425, 4.356, 19.824], [0.206, 10.002, 19.791], [1.805, 4.368, 19.846], [5.038, 4.367, 19.818], [3.414, 6.559, 21.106], [6.649, 6.554, 21.097], [0.18, 6.546, 21.14], [-6.196, 6.539, 21.11], [-3.021, 6.52, 21.133], [3.417, 3.222, 21.899], [-1.388, 8.886, 21.9], [0.189, 3.222, 21.917], [1.806, 8.888, 21.938], [-3.007, 3.209, 21.934], [-4.62, 5.156, 23.376], [-1.402, 5.164, 23.359], [0.222, 10.839, 23.304], [1.795, 5.17, 23.301], [5.022, 5.198, 23.238]]}, "structure_relaxed_in_r2scan": {"lattice_angstrom": [[8.015, 5.667, 0.0], [-8.015, 5.667, 0.0], [-0.906, -4.579, 40.118]], "species": ["Hf", "Hf", "Hf", "Hf", "Hf", "Au", "Au", "Au", "Au", "Au", "Hf", "Hf", "Hf", "Hf", "Hf", "Hf", "Hf", "Hf", "Hf", "Hf", "Se", "Au", "Se", "Se", "Zn", "Zn", "Se", "Se", "Se", "Se", "Zn", "Zn", "Se", "Zn", "Zn", "Zn", "Se", "Zn", "Se", "Se", "Se", "Se", "Se", "Se", "Zn", "Zn", "Zn", "Zn", "Se", "Se", "Se", "Se", "Zn", "Zn", "Zn", "Zn", "Se", "Se", "Se", "Se", "Zn", "Zn", "Zn", "Zn", "Se", "Se", "Se", "Se", "Zn", "Zn", "Zn", "Zn", "Se", "Se", "Se", "Se", "Zn", "Zn", "Zn", "Zn", "Se", "Se", "Se", "Se", "Zn", "Zn", "Zn", "Zn", "Se", "Se", "Se", "Se", "Zn", "Zn", "Zn", "Zn", "Se", "Se", "Se", "Zn", "Zn", "Se", "Zn", "Zn", "Zn", "Zn", "Zn", "Zn", "Se", "Se", "Se", "Se", "Se", "Se", "Se", "Hf", "Se", "Se", "Hf", "Zn", "Hf", "Hf", "Zn", "Zn", "Hf", "Hf", "Hf", "Hf", "Hf", "Au", "Au", "Au", "Au", "Au", "Hf", "Hf", "Hf", "Hf", "Hf", "Hf", "Hf", "Hf", "Hf", "Hf", "Au", "Au", "Au", "Au", "Au", "Hf", "Hf", "Hf", "Hf", "Hf", "Hf", "Hf", "Hf", "Hf", "Hf", "Au", "Au", "Au", "Au", "Au", "Hf", "Hf", "Hf", "Hf", "Hf"], "cartesian_positions_angstrom": [[5.922, 6.38, -16.019], [2.692, 6.465, -16.008], [-0.482, 6.442, -15.995], [-3.712, 6.459, -15.98], [-6.867, 6.441, -15.968], [4.409, 8.32, -14.75], [-0.542, 2.65, -14.78], [-2.092, 8.241, -14.521], [0.883, 8.355, -14.518], [2.938, 2.729, -14.371], [-5.352, 4.989, -13.881], [1.224, 5.018, -13.883], [-2.065, 5.003, -13.833], [-0.541, 10.78, -13.732], [4.298, 5.094, -13.737], [2.663, 7.359, -12.686], [1.202, 1.646, -12.626], [-2.055, 1.879, -12.427], [-0.479, 7.038, -12.271], [-3.675, 7.015, -12.252], [-2.24, 9.39, -11.937], [0.979, 9.596, -11.813], [-0.246, 4.058, -11.841], [-3.787, 4.094, -11.826], [4.044, 5.688, -10.847], [-0.065, 11.411, -10.398], [-5.745, 7.218, -10.139], [1.755, 7.099, -10.12], [-2.007, 6.863, -9.865], [5.959, 7.045, -9.823], [-4.043, 5.463, -9.757], [-0.017, 5.419, -9.773], [4.028, 4.403, -8.19], [1.823, 8.472, -8.03], [-2.038, 8.613, -8.021], [2.216, 2.854, -8.0], [-0.023, 10.025, -8.124], [-2.013, 2.85, -7.938], [-4.093, 4.102, -7.857], [0.071, 4.089, -7.85], [2.004, 7.084, -6.011], [-2.004, 7.084, -6.011], [-2.004, 1.417, -6.011], [2.004, 1.417, -6.011], [-4.007, 5.667, -6.011], [0.0, 0.0, -6.011], [0.0, 5.667, -6.011], [4.007, 5.667, -6.011], [-4.007, 4.25, -4.007], [0.0, 9.918, -4.007], [0.0, 4.25, -4.007], [4.007, 4.25, -4.007], [-2.004, 8.501, -4.007], [2.004, 2.834, -4.007], [2.004, 8.501, -4.007], [-2.004, 2.834, -4.007], [-2.004, 7.084, -2.004], [2.004, 1.417, -2.004], [2.004, 7.084, -2.004], [-2.004, 1.417, -2.004], [0.0, 0.0, -2.004], [4.007, 5.667, -2.004], [-4.007, 5.667, -2.004], [0.0, 5.667, -2.004], [0.0, 9.918, 0.0], [4.007, 4.25, 0.0], [-4.007, 4.25, 0.0], [0.0, 4.25, 0.0], [2.004, 2.834, 0.0], [-2.004, 2.834, 0.0], [-2.004, 8.501, 0.0], [2.004, 8.501, 0.0], [2.004, 1.417, 2.004], [-2.004, 1.417, 2.004], [-2.004, 7.084, 2.004], [2.004, 7.084, 2.004], [4.007, 5.667, 2.004], [0.0, 5.667, 2.004], [0.0, 0.0, 2.004], [-4.007, 5.667, 2.004], [4.007, 4.25, 4.007], [0.0, 4.25, 4.007], [0.0, 9.918, 4.007], [-4.007, 4.25, 4.007], [-2.004, 2.834, 4.007], [2.004, 8.501, 4.007], [2.004, 2.834, 4.007], [-2.004, 8.501, 4.007], [-2.004, 1.417, 6.011], [2.004, 7.084, 6.011], [2.004, 1.417, 6.011], [-2.004, 7.084, 6.011], [0.0, 5.667, 6.011], [-4.007, 5.667, 6.011], [4.007, 5.667, 6.011], [0.0, 0.0, 6.011], [-0.062, 4.238, 7.957], [4.02, 4.205, 7.938], [0.008, 9.864, 8.005], [2.044, 8.57, 7.939], [1.973, 2.884, 7.98], [-3.981, 4.29, 8.099], [-2.034, 2.767, 8.073], [-2.0, 8.435, 8.1], [-0.122, 5.756, 9.82], [4.025, 5.737, 9.795], [0.099, 11.394, 9.877], [-4.026, 5.89, 9.992], [1.96, 7.098, 9.961], [1.975, 1.58, 9.992], [6.079, 6.986, 10.014], [-1.995, 7.222, 10.252], [-0.011, 4.146, 11.821], [3.766, 4.041, 11.769], [-3.545, 3.114, 12.148], [1.827, 5.949, 12.335], [0.195, 11.393, 12.485], [-4.395, 6.006, 12.654], [1.885, 2.427, 12.804], [4.53, 6.362, 12.944], [-1.286, 2.228, 13.074], [-2.684, 8.001, 13.197], [0.221, 8.039, 13.82], [2.864, 8.118, 13.968], [0.105, 4.612, 14.518], [-3.118, 4.524, 14.497], [-1.328, 10.368, 14.558], [3.519, 4.528, 14.572], [-6.26, 4.874, 14.567], [0.31, 1.574, 15.389], [-1.541, 6.736, 15.375], [-4.655, 7.207, 15.386], [5.051, 7.01, 15.429], [1.764, 6.55, 15.615], [0.223, 8.965, 16.757], [-1.449, 3.336, 16.768], [-2.91, 8.975, 16.782], [3.335, 8.951, 16.768], [1.822, 3.393, 16.829], [3.459, 5.749, 17.694], [6.664, 5.763, 17.57], [0.174, 5.767, 17.722], [-6.214, 5.757, 17.594], [-3.057, 5.742, 17.58], [-4.598, 7.706, 19.013], [-1.431, 7.662, 19.042], [0.22, 2.054, 18.991], [1.8, 7.681, 19.097], [5.028, 7.69, 19.044], [-4.617, 4.323, 19.8], [-1.428, 4.328, 19.818], [0.207, 9.993, 19.787], [1.817, 4.335, 19.855], [5.049, 4.337, 19.812], [3.41, 6.519, 21.118], [6.64, 6.522, 21.085], [0.185, 6.504, 21.141], [-6.199, 6.515, 21.095], [-3.015, 6.484, 21.118], [3.454, 3.164, 21.905], [-1.406, 8.831, 21.91], [0.187, 3.161, 21.886], [1.797, 8.836, 21.91], [-3.01, 3.153, 21.894], [-4.623, 5.087, 23.337], [-1.396, 5.082, 23.336], [0.218, 10.76, 23.287], [1.812, 5.077, 23.289], [5.018, 5.14, 23.268]]}}], "notes_on_the_results": {"notes": ["in cells 1, 2, 3 and 4 the two interfaces together are rich in the semiconductor's anions, as the search could choose among a face's endings and add atoms; a real contact with fewer to draw on could have another barrier", "at electron barriers under 0.22 eV the Fermi level is inside r²SCAN's own conduction band, whose electrons may hold the barrier up", "in 1 of its 4 cells the two crystals have mixed, so the interface isn't abrupt: the barrier there is that of the mixed layer found, and not of the contact's own crystal and face, and the interface energy includes the heat of that reaction, as far as this thin cell and short search let it go", "the search could add or remove atoms at the chemical potentials given, as if from a reservoir, and the interface energy includes what that gained; had the two crystals been their only source, with pure elements left over, the same cells would give 1.28 J/m², or less if those elements reacted in turn", "the calculated gap is 0.2 to 0.4 eV narrower than the measured one"]}, "run_times": ["structure search with the learned potential PET-MAD, 4 runs (169 to 235 atoms): 471 to 1,509 s each on 16 vCPUs (AMD EPYC, Intel Xeon).", "r²SCAN relaxation in our DFT code, 2 runs (169 to 171 atoms): 442 to 785 s each on 16 vCPUs (AMD EPYC).", "r²SCAN single point in our DFT code (171 atoms): 1,137 s on 60 vCPUs (Intel Xeon).", "r²SCAN relaxation in our DFT code, 2 runs (192 to 235 atoms): 388 to 982 s each on 60 vCPUs (AMD EPYC, Intel Xeon).", "r²SCAN single point in our DFT code, 3 runs (169 to 235 atoms): 445 to 808 s each on 60 vCPUs (AMD EPYC, Intel Xeon)."]}